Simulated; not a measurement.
{"formula": "Ba2Cu2SeSF2", "space_group": "P4mm", "property": "large polarons", "method": {"name": "r²SCAN, by Fröhlich's model and Feynman's solution of it, from the band masses, the Born charges and the vibrations at Γ", "program": "dft", "known_error": "In our tests on six simple semiconductors and halides, the electrons' coupling lay within 20% of the value that follows from measurements in five (listed by Devreese, arXiv:cond-mat/0004497) and was half of it in CuCl (whose measured phonon we took from memory), and holes, edges of d or f bands and compounds of Pb, Bi or Po weren't tested."}, "notes": ["Spin–orbit coupling is left out. Where an edge is made of the levels of Se, other than s levels, it can change that carrier's mass severalfold, and the other values change with the mass.", "Masses are in electron masses, at the polar phonons' energy from each band edge, and α is the Fröhlich coupling. The model leaves out short-range forces, which can trap a carrier whatever its α.", "The remaining notes are on the crystal's structure and ground state.", "r²SCAN puts Cu's and Ag's filled d levels too high, so such a compound's gap is typically 0.6 to 1.1 eV too narrow, and can close."], "values": {"electron_frohlich_coupling": 1.84, "electron_polaron_binding_meV": 57, "electron_polaron_mass_m_e": 0.68, "hole_frohlich_coupling": null, "hole_polaron_binding_meV": null, "hole_polaron_mass_m_e": null, "mean_longitudinal_polar_phonon_meV": 30}, "structure": {"cell": {"a": 4.154, "c": 9.145}, "sites": [["Ba", "1a", 0, 0, 0], ["Ba", "1b", 0.5, 0.5, 0.3496], ["Cu", "2c", 0.5, 0, 0.6883], ["Se", "1a", 0, 0, 0.5295], ["S", "1b", 0.5, 0.5, 0.8239], ["F", "2c", 0.5, 0, 0.1744]], "relaxed_in": "r²SCAN", "starting_structure": "a calculated one from the Open Quantum Materials Database"}, "ground_state": {"method": "r²SCAN", "program": "dft", "energy_above_hull_meV_per_atom": 3, "magnetic_order": "none"}, "notes_on_the_results": {"notes": ["ε∞ is 5.25 and ε₀ is 13.2, and 1/ε∞ − 1/ε₀, as a mean over directions, is 0.116. The longitudinal polar modes that screen most lie between 18 and 43 meV.", "Electrons, at Γ: the conductivity mass is 0.46, and α uses ⟨√m⟩² = 0.51. Summed over the polar modes, α is 1.84, and with a mean phonon of 30 meV the length √(ħ/2mω) is 15.7 Å. The polaron is bound by 57.3 meV, and its mass is 0.68. By direction and band, the masses run from about 0.34 to 1.5 or more, so one mass stands for them only roughly.", "Holes, at Γ: the conductivity mass is 1.6, and α uses ⟨√m⟩² = 1.8, over 2 bands. Summed over the polar modes, α is 3.60, and with a mean phonon of 31 meV the length √(ħ/2mω) is 8.2 Å. The polaron is bound by 117 meV, and its mass is 10. With the band's anisotropy, the coupling is taken to add to the polaron's mass as α = 5.87 would in a round band. The bands' mixing, which is left out, would make the polaron heavier. By direction and band, the masses run from about 0.38 to 260 or more, so one mass stands for them only roughly. The polaron's mass is unsure, since at so strong a coupling it rises steeply with any error in α, and the carrier may trap itself. None of these numbers for the holes counts as a value, since in some directions their band turns back short of the energy at which its mass is fitted, which can make the conductivity mass several times too light."]}, "run_times": {"this_property": ["r²SCAN DFPT Γ-point phonons, permittivity and Born charges with their ground state (8 atoms, 100 k-points, further k-points of its own for the field's response): 22 s on 16 vCPUs (AMD EPYC).", "r²SCAN single point with band energies (8 atoms, 64 k-points, bands at 49 k-points): 20 s on 4 vCPUs (Intel Xeon).", "Together these used 7.2 vCPU-minutes."]}}